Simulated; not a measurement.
{"formula": "PdAgAuBi", "space_group": "F-43m", "property": "relaxed structure and formation energy", "method": {"name": "r²SCAN", "program": "dft", "known_error": "On compounds other than oxides and halides in our tests, it missed measured formation enthalpies by 0.06 eV per atom and volumes by 1.6% on average. Its competing phases and elements may have used any of our builds. Put on one zero, their energies agreed within 0.13 meV per atom in nine of ten, but about one magnetic run in fifty ended in another state."}, "notes": ["A learned potential took the relaxation's first steps, and DFT finished it. No distortion of lower symmetry was looked for, except any that an order of spins or orbitals brings, so the crystal may be unstable against one.", "The values with spin–orbit coupling rest on a further run, with no atom moved. All the others leave it out. In our tests on four compounds of Pb, formation energies lay 0.12 eV per atom below measured enthalpies on average without the coupling, and 0.03 below with it.", "The hull is built from a list of measured and predicted phases of these elements, in the same method. Most of those were relaxed by a learned potential and then loosely by DFT, which in a few left the potential's cell as it was.", "In our tests the cohesive energies of 22 transition metals missed by 0.4 eV per atom on average, and a compound carries its elements' errors in proportion.", "Without spin–orbit coupling, which lowers free atoms of Tl, Pb, Bi and Po, the cohesive energy is too high.", "The states at the Fermi level are averaged over about 0.1 eV.", "The formation energy is relative to fcc Pd (ferromagnetic in r²SCAN, unlike the real metal; the moments lower that metal by about 10 meV per Pd atom), fcc Ag, fcc Au and rhombohedral Bi.", "Our list of phases has no other structure of this formula, so none was compared."], "values": {"formation_energy_eV_per_atom": -0.067, "energy_above_hull_meV_per_atom": 122, "cohesive_energy_eV_per_atom": 3.24, "band_gap_eV": 0.0, "states_at_fermi_level_per_eV_per_atom": 0.2, "unenhanced_sommerfeld_coefficient_mJ_per_K2_per_mol_of_atoms": 0.48, "density_g_per_cm3": 13.29, "volume_Å3_per_atom": 19.37, "magnetic_order": "none", "formation_energy_with_spin_orbit_eV_per_atom": -0.006, "band_gap_with_spin_orbit_eV": 0.0, "states_at_fermi_level_with_spin_orbit_per_eV_per_atom": 0.23, "dimensions_of_bonding": 3, "is_polar": false, "nearest_neighbours_Å": {"Ag–Au": 2.93, "Pd–Bi": 2.93}, "neighbours": {"Pd": "4 Bi at 2.93 Å, 4 Ag at 2.93 Å and 6 Au at 3.38 Å", "Ag": "4 Au at 2.93 Å, 4 Pd at 2.93 Å and 6 Bi at 3.38 Å", "Au": "4 Ag at 2.93 Å, 4 Bi at 2.93 Å and 6 Pd at 3.38 Å", "Bi": "4 Pd at 2.93 Å, 4 Au at 2.93 Å and 6 Ag at 3.38 Å"}, "lowest_mixture_of_other_formulas": [{"formula": "AgAu", "space_group": "P4/mmm", "share_of_atoms": 0.5, "formation_energy_eV_per_atom": -0.079, "structure_is_by_analogy": true}, {"formula": "PdBi", "space_group": "P6_3/mmc", "share_of_atoms": 0.5, "formation_energy_eV_per_atom": -0.298, "structure_is_from": "the Materials Project"}], "energy_above_that_mixture_meV_per_atom": 122}, "structure": {"cell": {"a": 6.767}, "sites": [["Pd", "4a", 0, 0, 0], ["Ag", "4c", 0.25, 0.25, 0.25], ["Au", "4b", 0.5, 0.5, 0.5], ["Bi", "4d", 0.75, 0.75, 0.75]], "relaxed_in": "r²SCAN", "before_relaxation": {"source": "a calculated one from the Alexandria database", "space_group": "F-43m", "cell": {"a": 6.827}, "sites": [["Pd", "4a", 0, 0, 0], ["Ag", "4c", 0.25, 0.25, 0.25], ["Au", "4b", 0.5, 0.5, 0.5], ["Bi", "4d", 0.75, 0.75, 0.75]]}}, "notes_on_the_results": {"notes": ["No lower state came from starting with parallel spins."]}, "run_times": {"relaxation_and_ground_state": ["The learned potential PET-MAD, first guess at the structure, which DFT may not use (4 atoms): 11 s on 4 vCPUs (Intel Xeon).", "r²SCAN single point, 4 runs (4 atoms): from 3 s to 11 s (both of those: 432 k-points, spin-polarised, light settings) on 4 vCPUs, summing to 23 s.", "r²SCAN relaxation, 2 runs (4 atoms, 4 steps): 5 s (8×8×8 k-mesh) and 10 s (14×14×14 k-mesh) on 4 vCPUs (AMD EPYC).", "r²SCAN single point with band energies (4 atoms, 8×8×8 k-mesh, bands at 108 k-points): 19 s on 4 vCPUs (Intel Xeon).", "r²SCAN single point with density of states (4 atoms, 12×12×12 k-mesh): 5 s on 4 vCPUs (AMD EPYC).", "r²SCAN+SOC single point with density of states (4 atoms, 12×12×12 k-mesh): 16 s on 16 vCPUs (Intel Xeon).", "Together these used 9.1 vCPU-minutes."]}}